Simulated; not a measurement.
{"material": "amorphous Al₅₂Hf₄₈ oxide", "family": "amorphous high-κ oxides", "design": {"base": "Hf", "second": "Al", "second_percent": 52, "third": null, "third_percent": 0, "fourth": null, "fourth_percent": 0, "nitrogen": 0}, "nominal_atomic_percent": {"Al": 18.98, "Hf": 17.52, "O": 63.5}, "method": "One cell of this glass, which learned potentials quenched from the melt and DFT then relaxed. One cell's values scatter about the glass's. Springs kept the hot anions from pairing. So fast a quench leaves more disorder than a real glass has, and the composition may really crystallise or unmix. VASP then calculated the cells in r²SCAN+rVV10 at one k-point, without spin. A cell counts as relaxed if no force is over 0.15 eV/Å. A learned potential proposes how the ions follow a strain or a field, and directions in which it slides are pinned. That can leave one cell's modulus a fifth too high. The moduli are Voigt's averages, an upper bound. Neighbours are counted within 1.32 times the cation's usual distance to its three nearest anions, and their means are over the cations. The mean bond length averages each kind of bond's median. The formation energy is from the elements' crystals and molecules, whose runs had their own cutoff and k-meshes, with no correction. The electrons' responses are plain r²SCAN's. The spectrum is of independent electrons on a finer mesh, with the empty bands raised by HSE06's shift. Tauc's line is fitted where α is 30,000 to 200,000 per cm, and no gap is given where it ends well below the cells' lowest transitions. The index is at 633 nm, from ε∞ in a finite field, with that spectrum's dispersion.", "check_against_measurements": {"summary": "Against measurements on dense films and bulk glasses of oxides and oxynitrides, this method's mean error, and its root-mean-square error in a change, were: density 1% low and 5% (45 cases); Young's modulus 18% low and 21% (29 cases); index 1% high and 3% (34 cases); dielectric constant κ 3% low and 37% (76 cases); Tauc gap 13% low and 23% (31 cases, and 1 with no value). Over amorphous materials of all sorts, they were 1% high and 2% for 50 bond lengths, and 1% high and 13% for 53 coordination numbers. No formation energy or thermal conductivity was compared.", "properties": {"density": {"bar": "met", "least_change_taken_as_resolved": "12%"}, "Young's modulus": {"bar": "missed, with an error in a change of 21% (23% among films), against a bar of 11% and 64% for predicting no change", "least_change_taken_as_resolved": "26%"}, "refractive index": {"bar": "missed, with an error in a change of 4.1% among films, against a bar of 3.5% and 19% for predicting no change", "least_change_taken_as_resolved": "7%"}, "dielectric constant κ": {"bar": "missed, with an error in a change of 37% (45% among films), against a bar of 15% and 90% for predicting no change", "least_change_taken_as_resolved": "57%"}, "Tauc gap": {"bar": "missed, with an error in a change of 23%, against a bar of 9% and 39% for predicting no change", "least_change_taken_as_resolved": "26%"}, "mean bond length": {"bar": "missed, with an error in a change of 2.7% among films, against a bar of 2% and 22% for predicting no change", "least_change_taken_as_resolved": "4%"}, "mean coordination number": {"bar": "missed, with an error in a change of 13% (15% among films), against a bar of 10% and 69% for predicting no change", "least_change_taken_as_resolved": "17%"}}}, "atoms_in_the_cell": {"Al": 18, "Hf": 17, "O": 61}, "density_g_per_cm3": 7.065, "youngs_modulus_gpa": 158.919, "mean_coordination": 5.8, "mean_bond_length_angstrom": 1.996, "formation_energy_ev_per_atom": -3.471, "static_dielectric_constant": 14.402, "refractive_index": 1.945, "tauc_gap_ev": 5.555, "bulk_modulus_gpa": 140.225, "shear_modulus_gpa": 60.605, "electronic_dielectric_constant": 3.693, "hse06_gap_between_levels_at_gamma_ev": 4.791, "failures": [], "structure_from_the_learned_potential": {"cubic_cell_side_angstrom": 10.209, "positions_angstrom": {"Al": [[4.17, 0.065, 9.806], [6.071, 6.089, 5.603], [9.362, 8.304, 7.901], [0.947, 0.583, 8.512], [7.85, 3.571, 4.215], [3.774, 5.493, 4.046], [6.522, 5.474, 2.69], [6.096, 8.323, 3.97], [8.054, 4.133, 7.631], [3.976, 3.296, 9.352], [6.093, 1.63, 7.952], [4.903, 1.024, 5.549], [8.617, 1.961, 2.316], [0.142, 3.437, 6.564], [6.244, 8.093, 0.972], [8.75, 8.407, 5.175], [1.54, 0.438, 5.285], [0.657, 3.436, 0.31]], "Hf": [[1.729, 0.943, 1.51], [1.083, 3.107, 3.794], [7.225, 3.711, 0.529], [3.536, 3.461, 6.195], [3.15, 8.33, 3.334], [3.843, 5.709, 0.735], [5.441, 0.947, 2.256], [6.41, 8.946, 7.308], [9.354, 8.837, 2.419], [5.727, 5.745, 8.458], [8.694, 1.051, 5.797], [8.57, 1.004, 9.625], [1.597, 8.046, 0.249], [3.285, 8.49, 6.835], [8.823, 6.57, 10.159], [1.429, 5.449, 8.432], [0.804, 6.538, 5.144]], "O": [[4.677, 4.973, 5.458], [1.38, 2.978, 1.828], [7.337, 2.71, 8.66], [2.586, 4.165, 10.048], [6.28, 7.263, 2.532], [9.883, 9.65, 9.18], [2.131, 6.679, 6.762], [8.437, 9.411, 6.777], [0.269, 7.241, 8.88], [1.818, 3.687, 7.314], [4.623, 7.191, 4.41], [6.63, 0.705, 6.392], [4.184, 4.488, 8.031], [7.18, 1.499, 1.152], [5.363, 9.566, 0.706], [1.712, 1.154, 3.535], [7.112, 5.24, 4.341], [5.436, 6.801, 10.203], [5.133, 7.156, 7.179], [5.178, 2.481, 6.689], [3.729, 1.243, 1.269], [8.412, 3.211, 6.032], [1.501, 9.181, 2.151], [9.106, 2.84, 0.507], [6.945, 0.201, 8.812], [4.87, 9.429, 3.2], [8.005, 8.343, 0.892], [0.248, 5.096, 10.137], [4.602, 1.686, 9.078], [0.398, 4.624, 5.164], [1.124, 1.826, 9.802], [4.636, 5.219, 2.507], [7.781, 5.516, 1.373], [9.365, 3.424, 3.163], [3.112, 1.447, 5.738], [9.685, 7.467, 3.889], [2.261, 8.928, 5.015], [5.2, 1.71, 3.982], [5.247, 4.173, 0.051], [2.351, 9.866, 9.906], [0.013, 7.375, 1.258], [4.477, 9.314, 8.328], [2.739, 6.709, 9.398], [0.476, 2.019, 5.521], [7.723, 9.182, 3.675], [6.81, 3.583, 2.515], [7.764, 7.637, 8.538], [4.821, 9.422, 5.851], [9.629, 0.592, 1.663], [9.708, 7.418, 6.387], [7.939, 1.687, 3.992], [3.144, 7.419, 1.487], [2.292, 6.479, 3.758], [6.972, 7.719, 5.502], [6.863, 5.202, 6.924], [2.818, 3.946, 4.294], [7.622, 5.081, 9.212], [9.656, 1.551, 7.815], [9.755, 4.622, 7.724], [1.729, 9.938, 7.19], [9.947, 9.932, 4.864]]}}, "structure_relaxed_by_dft": {"cubic_cell_side_angstrom": 10.186, "positions_angstrom": {"Al": [[4.174, 0.057, 9.69], [6.113, 6.024, 5.63], [9.386, 8.292, 7.865], [1.0, 0.568, 8.478], [7.833, 3.556, 4.228], [3.723, 5.506, 4.068], [6.493, 5.495, 2.723], [5.94, 8.405, 4.12], [8.059, 4.11, 7.639], [3.953, 3.272, 9.337], [6.135, 1.638, 7.93], [4.952, 1.025, 5.521], [8.591, 1.997, 2.292], [0.154, 3.276, 6.648], [6.173, 8.079, 1.081], [8.689, 8.321, 5.157], [1.584, 0.416, 5.274], [0.661, 3.473, 0.327]], "Hf": [[1.738, 0.979, 1.494], [1.08, 3.086, 3.812], [7.198, 3.734, 0.54], [3.566, 3.441, 6.188], [3.064, 8.315, 3.25], [3.796, 5.694, 0.738], [5.401, 0.966, 2.211], [6.448, 8.916, 7.331], [9.316, 8.864, 2.49], [5.711, 5.724, 8.484], [8.678, 1.0, 5.7], [8.609, 1.036, 9.626], [1.563, 8.055, 0.181], [3.373, 8.374, 6.654], [8.784, 6.607, 10.176], [1.436, 5.41, 8.391], [0.757, 6.444, 5.11]], "O": [[4.693, 4.972, 5.44], [1.374, 2.997, 1.842], [7.359, 2.719, 8.671], [2.554, 4.136, 10.016], [6.18, 7.285, 2.666], [9.901, 9.627, 9.155], [2.142, 6.607, 6.688], [8.47, 9.376, 6.728], [0.279, 7.219, 8.839], [1.849, 3.592, 7.327], [4.435, 7.239, 4.514], [6.652, 0.698, 6.398], [4.172, 4.468, 8.011], [7.154, 1.527, 1.123], [5.319, 9.548, 0.663], [1.746, 1.15, 3.522], [7.125, 5.219, 4.36], [5.424, 6.79, 0.048], [5.125, 7.128, 7.187], [5.24, 2.497, 6.65], [3.717, 1.345, 1.217], [8.388, 3.158, 6.031], [1.482, 9.198, 2.099], [9.088, 2.886, 0.542], [6.992, 0.213, 8.794], [4.756, 9.422, 3.117], [7.929, 8.349, 0.973], [0.26, 5.141, 10.147], [4.615, 1.686, 9.017], [0.395, 4.536, 5.237], [1.064, 1.828, 9.787], [4.602, 5.244, 2.525], [7.709, 5.566, 1.388], [9.348, 3.422, 3.185], [3.159, 1.406, 5.747], [9.596, 7.377, 3.861], [2.261, 8.911, 4.973], [5.19, 1.708, 3.946], [5.22, 4.181, 0.044], [2.372, 9.877, 9.832], [10.183, 7.44, 1.252], [4.49, 9.341, 8.173], [2.736, 6.684, 9.35], [0.48, 1.937, 5.492], [7.631, 9.191, 3.761], [6.795, 3.602, 2.52], [7.771, 7.653, 8.529], [4.974, 9.361, 5.681], [9.585, 0.617, 1.638], [9.688, 7.358, 6.369], [7.901, 1.685, 3.95], [3.091, 7.41, 1.433], [2.215, 6.44, 3.693], [6.956, 7.644, 5.536], [6.857, 5.165, 6.957], [2.81, 3.942, 4.315], [7.623, 5.094, 9.213], [9.694, 1.578, 7.761], [9.763, 4.538, 7.756], [1.719, 9.873, 7.132], [9.912, 9.847, 4.704]]}}, "run_times": ["melt and quench on the learned potential PET-MAD-S 1.6, 6 runs (96 to 104 atoms): 3,528 to 4,464 s each on 4 vCPUs (Intel Xeon).", "r²SCAN+rVV10 relaxation in VASP, 6 runs (96 to 104 atoms): 186 to 567 s each on 16 vCPUs (AMD EPYC, Intel Xeon).", "r²SCAN response to a field in VASP, 4 runs (96 to 104 atoms): 713 to 1,488 s each on 16 vCPUs (AMD EPYC, Intel Xeon).", "r²SCAN+rVV10 force constants in VASP, 4 runs (96 to 104 atoms): 436 to 509 s each on 16 vCPUs (Intel Xeon).", "r²SCAN+rVV10 elastic constants in VASP, 6 runs (96 to 104 atoms): 634 to 1,159 s each on 16 vCPUs (AMD EPYC, Intel Xeon).", "HSE06 levels in VASP, 4 runs (96 to 104 atoms): 112 to 188 s each on 16 vCPUs (AMD EPYC, Intel Xeon).", "r²SCAN optical spectrum in VASP, 4 runs (96 to 104 atoms): 431 to 825 s each on 16 vCPUs (AMD EPYC, Intel Xeon)."]}